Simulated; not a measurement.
{"formula": "MgCN2", "space_group": "P6_3/mmc", "property": "point defect", "of": {"defect": "interstitial Cu"}, "method": {"name": "HSE06 supercell at one k-point, with the atoms held where r²SCAN left them after a search in PBEsol, and corrected for its size", "program": "VASP 6.6.1, with our DFT code for the band gap and the permittivities, and pydefect 0.10.1 for the correction", "known_error": "Twelve levels of V to Ni in five semiconductors, none an oxide or halide, lay 0.2 eV too near the valence band on average and up to 0.75."}, "notes": ["Charges from +3 to −1 were calculated, in a supercell of 72 atoms whose images lie 9.8 Å apart. There, at one mean-value k-point, away from Γ, VASP relaxed eleven defect structures with PBEsol, and then, with r²SCAN, the best at each charge that the defect held. A relaxation stops, often at its first step in the second functional, once it is predicted to gain under 4 meV more in the first or 8 meV in the second, and that gain is counted. One that runs out of steps may have up to 50 meV left. The size correction (after Kumagai and Oba) uses a static permittivity of 6.0 to 12.1 by axis.", "VASP then ran HSE06 on four of the defect's structures and on the perfect cell, with the atoms held. Those are the states that were stable in r²SCAN or might become so, with any other spin that lay lowest in PBEsol but that neither of the two could hold, and the hybrid hasn't tested any other charge. The valence-band top is the perfect cell's highest level, moved by r²SCAN's step from its k-point to the true top, and the gap of 5.0 eV is HSE06's by our DFT code.", "Where Cu has a partly filled d or f shell, its levels are less sure, since its structures and spins come from semilocal functionals, and a hybrid too can misplace such a shell.", "Only its likeliest places were calculated, so a lower one may have been missed. Only the nearest neighbours are listed, so longer bonds may be left out.", "The remaining notes are on the crystal's structure and ground state.", "The gap in r²SCAN is typically 20 to 30% too narrow, by our tests."], "caution": "Some of these results are doubtful; see the notes after them.", "structure": {"cell": {"a": 3.263, "c": 9.421}, "sites": [["Mg", "2a", 0, 0, 0], ["C", "2c", "1/3", "2/3", 0.25], ["N", "4f", "1/3", "2/3", 0.1202]], "relaxed_in": "r²SCAN", "starting_structure": "a calculated one from the Alexandria database"}, "values": {"host_band_gap_eV": 4.97, "stable_charges": [1, -1], "transition_levels": [{"charges": "+1/-1", "above_valence_band_eV": 3.71, "below_conduction_band_eV": 1.26}]}, "ground_state": {"method": "r²SCAN", "program": "our DFT code", "energy_above_hull_meV_per_atom": 0, "magnetic_order": "none"}, "notes_on_the_results": {"notes": ["As the Fermi level rises through the gap, the defect's charge goes from +1 to −1. (+1/−1) lies 3.71 eV above the valence-band top and 1.26 eV below the conduction-band bottom. It takes more than one electron at once (negative U), and there the charge 0 lies 0.15 eV higher.", "Counting from the valence-band top, the study from r²SCAN's energies, in the same gap, has (+1/−1) at 3.48 eV.", "At a charge of +1, it has 4 N at 1.99 to 2.14 Å and 3 C at 2.37 Å. At a charge of −1, it has 3 C at 1.88 Å, 3 N at 2.05 Å and 3 Mg at 2.59 Å.", "HSE06 often makes so wide a gap too narrow, by a few tenths of an eV or, in the widest, by over 2 eV, so levels may lie further from one edge or both than is given, and one just inside the true gap may be missed.", "Another form of this crystal is 1 meV per atom lower, so this one may be unstable to a distortion that this supercell can't hold."]}, "run_times": {"this_property": ["Our DFT code, r²SCAN single point (8 atoms, 147 k-points): 5 s on 4 vCPUs (AMD EPYC).", "Our DFT code, HSE06 single point (8 atoms, 72 k-points): 5 s on 16 vCPUs (Intel Xeon).", "Our DFT code, r²SCAN single point with band energies (8 atoms, 243 k-points, bands at 4 k-points): 3 s on 4 vCPUs (AMD EPYC).", "Our DFT code, r²SCAN DFPT Γ-point phonons, permittivity and Born charges with their ground state (8 atoms, 147 k-points, further k-points of its own for the field's response): 25 s on 4 vCPUs (AMD EPYC).", "pydefect, finite-size charge corrections, 16 runs: 2 to 3 s each on 4 vCPUs (AMD EPYC), summing to 41 s.", "Its runs, timed or not, include those on the perfect crystal, and the semilocal search for the defect's structures."]}}